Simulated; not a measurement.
{"material": "Pt₃Sn(111) on MoB₂(01−12) (rhombohedral MoB₂ structure)", "family": "metal films on borides", "design": {"metal": "Pt3Sn(111)", "substrate": "MoB2(01-12)"}, "interface": "Pt₃Sn(111) on MoB₂(01−12) (rhombohedral MoB₂ structure)", "metal_structure": "L1₂", "model": "A clean film on a clean face, at 0 K. It is strained to a common cell with at least six of its atoms to a layer, and never to a smaller one or a multiple of that, even where the two lattices match, so it usually meets the face at many different sites. The work of adhesion is the work to part them, or twice the metal's surface energy if that is less. The contact angle follows from it by the Young–Dupré equation.", "method": "r²SCAN+rVV10 with PAW at 450 eV, in the DFT code. The learned potential PET-MAD searched for the face's reconstruction and the film's placing, and DFT relaxed the lowest that it found, with the ceramic's lower half held and the film's outer layers rigid. There is no dipole correction. Each material's crystal and surface energy, and an insulator's band edges, were calculated once beforehand, and aren't among this design's timed runs.", "check_against_measurements": {"summary": "The work of adhesion was compared with published wetting, mostly read at second hand (Samsonov 1973, Passerone 2006 and 2007, and others). Nearly all is of liquid drops, whose works were divided by 0.78, the median ratio of the liquids' measured tensions to the calculated surface energies. On 18 pairs, changes were 1.21 J/m² off, against 1.36 for predicting none. All 18 were calculated to wet fully, though 13 were measured at over 90°, perhaps on oxidised faces. Each value is then twice the metal's surface energy, whatever the substrate. With one disputed pair, Cu on TiB₂, the method is no better than predicting no change. The height is unchecked. Those pairs are all on TiB₂, ZrB₂ and HfB₂, so the other borides are unchecked, as are films of Sb, Bi and compounds.", "properties": {"work of adhesion": {"bar": "missed, with an error in a change of 1.21 J/m² where at most 0.45 was allowed, and 55% of signs right where 80% were needed", "least_change_taken_as_resolved": "1.3 J/m²"}}}, "warnings": ["The film is perfectly ordered, and none of its elements is let gather at a face. Its contact angle is only formal."], "caution": "Some of these results are doubtful; see the notes after them.", "work_of_adhesion_J_per_m2": 3.42, "work_to_part_J_per_m2": 3.51, "work_to_part_before_sides_relax_J_per_m2": 4.48, "work_to_part_by_PET_MAD_J_per_m2": 2.73, "given_back_as_sides_relax_J_per_m2": {"film": 0.7, "ceramic": 0.27}, "contact_angle_degrees": 0, "metal_surface_energy_J_per_m2": 1.71, "ceramic_surface_energy_mean_of_both_faces_J_per_m2": 3.27, "first_layer_above_highest_ceramic_atom_angstrom": 1.77, "first_layer_to_nearest_ceramic_atom": {"Pt–Mo": {"least_angstrom": 2.71, "mean_angstrom": 2.96, "film_atoms": 9, "film_atoms_near_the_least": 6, "near_means_within_angstrom": 0.35}, "Pt–B": {"least_angstrom": 2.08, "mean_angstrom": 2.51, "film_atoms": 9, "film_atoms_near_the_least": 6, "near_means_within_angstrom": 0.35}, "Sn–Mo": {"least_angstrom": 2.88, "mean_angstrom": 3.14, "film_atoms": 3, "film_atoms_near_the_least": 2, "near_means_within_angstrom": 0.35}, "Sn–B": {"least_angstrom": 2.41, "mean_angstrom": 2.75, "film_atoms": 3, "film_atoms_near_the_least": 2, "near_means_within_angstrom": 0.35}}, "in_the_top_angstrom_of_a_cell_of_the_bare_face": "1 Mo and 4 B", "area_angstrom2": 86.2, "film_principal_strains": [0.0615, -0.0275], "angle_as_laid_between_film_shortest_in_plane_bond_and_face_shortest_repeat_degrees": 0.0, "k_mesh": [4, 2, 1], "crystals": ["MoB₂ is indexed in R-3m, with a = 3.010 Å, c = 20.848 Å, as DFT relaxed it. It started from the Materials Project's entry mp-2331, which PET-MAD relaxed first.", "Pt₃Sn is indexed in Pm-3m, with a = 4.010 Å, as DFT relaxed it. It started from the Crystallography Open Database's entry 1523555, which PET-MAD relaxed first."], "structure_relaxed_by_PET_MAD": {"cell_angstrom": [[-6.019, 0.0, 0.0], [-3.01, -14.327, 0.0], [0.0, 0.0, 29.008]], "elements": ["Mo", "Mo", "Mo", "Mo", "B", "B", "B", "B", "B", "B", "B", "B", "B", "B", "B", "B", "B", "B", "B", "B", "Mo", "Mo", "Mo", "Mo", "Mo", "Mo", "Mo", "Mo", "B", "B", "B", "B", "B", "B", "B", "B", "B", "B", "B", "B", "B", "B", "B", "B", "Mo", "Mo", "Mo", "Mo", "Mo", "Mo", "Mo", "Mo", "B", "B", "B", "B", "B", "B", "B", "B", "B", "B", "B", "B", "B", "B", "B", "B", "Mo", "Mo", "Mo", "Mo", "Mo", "Mo", "Mo", "Mo", "B", "B", "B", "B", "B", "B", "B", "B", "B", "B", "B", "B", "B", "B", "B", "B", "Mo", "Mo", "Mo", "Mo", "Pt", "Pt", "Pt", "Pt", "Pt", "Pt", "Pt", "Pt", "Pt", "Sn", "Sn", "Sn", "Pt", "Pt", "Pt", "Pt", "Pt", "Pt", "Pt", "Pt", "Pt", "Sn", "Sn", "Sn", "Pt", "Pt", "Pt", "Pt", "Pt", "Pt", "Pt", "Pt", "Pt", "Sn", "Sn", "Sn", "Pt", "Pt", "Pt", "Pt", "Pt", "Pt", "Pt", "Pt", "Pt", "Sn", "Sn", "Sn"], "positions_angstrom": [[-4.514, -0.829, 5.5], [-1.504, -0.829, 5.5], [-4.514, -7.993, 5.5], [-7.524, -7.993, 5.5], [-6.019, -6.338, 5.688], [-3.009, -6.338, 5.688], [-6.019, -13.501, 5.688], [-3.009, -13.501, 5.688], [-4.514, -2.953, 6.178], [-1.504, -2.953, 6.178], [-4.514, -10.116, 6.178], [-7.523, -10.116, 6.178], [-6.018, -2.216, 6.463], [-3.009, -2.216, 6.463], [-6.018, -9.379, 6.463], [-3.009, -9.379, 6.463], [-4.514, -5.964, 6.361], [-1.505, -5.964, 6.361], [-4.514, -13.128, 6.361], [-7.524, -13.128, 6.361], [-6.019, -4.379, 7.095], [-3.009, -4.379, 7.095], [-6.019, -11.542, 7.095], [-3.009, -11.542, 7.095], [-6.019, -0.249, 7.822], [-3.009, -0.249, 7.822], [-6.019, -7.413, 7.822], [-3.009, -7.413, 7.822], [-4.514, -5.731, 8.251], [-1.505, -5.731, 8.251], [-4.514, -12.895, 8.251], [-7.524, -12.895, 8.251], [-6.019, -2.383, 8.394], [-3.009, -2.383, 8.394], [-6.019, -9.546, 8.394], [-3.009, -9.546, 8.394], [-4.514, -1.586, 9.05], [-1.505, -1.586, 9.05], [-4.514, -8.75, 9.05], [-7.524, -8.75, 9.05], [-6.019, -5.473, 9.107], [-3.009, -5.473, 9.107], [-6.019, -12.636, 9.107], [-3.009, -12.636, 9.107], [-4.514, -3.739, 9.582], [-1.505, -3.739, 9.582], [-4.514, -10.902, 9.582], [-7.524, -10.902, 9.582], [-4.513, -6.774, 10.392], [-1.504, -6.774, 10.392], [-4.514, -13.934, 10.379], [-7.524, -13.936, 10.377], [-6.02, -5.081, 10.844], [-3.011, -5.076, 10.84], [-6.019, -12.224, 10.828], [-3.008, -12.219, 10.829], [-4.519, -1.776, 10.88], [-1.504, -1.78, 10.874], [-4.514, -8.942, 10.896], [-7.521, -8.942, 10.894], [-6.027, -0.966, 11.553], [-3.006, -0.957, 11.55], [-6.019, -8.123, 11.58], [-3.007, -8.119, 11.577], [-4.52, -4.808, 11.689], [-1.501, -4.81, 11.689], [-4.514, -11.95, 11.677], [-7.521, -11.96, 11.686], [-6.027, -3.109, 12.1], [-3.008, -3.099, 12.084], [-6.018, -10.266, 12.126], [-3.003, -10.262, 12.139], [-6.016, -6.148, 12.961], [-3.008, -6.139, 12.924], [-6.007, -13.314, 12.878], [-3.014, -13.317, 12.864], [-4.524, -4.425, 13.431], [-1.502, -4.44, 13.434], [-4.515, -11.638, 13.434], [-7.511, -11.654, 13.448], [-6.059, -1.183, 13.388], [-2.987, -1.177, 13.39], [-6.019, -8.365, 13.41], [-3.001, -8.338, 13.401], [-4.519, -0.445, 13.729], [-1.516, -0.355, 13.971], [-4.504, -7.561, 13.956], [-7.529, -7.556, 13.977], [-6.025, -4.207, 14.286], [-3.013, -4.127, 14.136], [-6.014, -11.418, 14.307], [-3.0, -11.446, 14.273], [-4.531, -2.447, 14.587], [-1.509, -2.482, 14.579], [-4.477, -9.681, 14.577], [-7.549, -9.69, 14.586], [-5.938, -11.398, 16.45], [-10.564, -6.623, 15.822], [-9.069, -15.863, 16.652], [-10.617, -13.772, 15.847], [-8.977, -8.686, 16.685], [-8.984, -18.543, 16.416], [-9.096, -11.454, 16.397], [-7.48, -6.577, 15.828], [-12.01, -15.984, 16.752], [-7.543, -13.68, 16.302], [-12.016, -8.654, 16.793], [-12.103, -18.68, 16.562], [-10.353, -12.51, 18.667], [-7.398, -7.649, 18.847], [-13.427, -17.278, 18.812], [-8.788, -14.774, 19.002], [-11.819, -10.106, 18.991], [-8.8, -5.248, 18.979], [-7.394, -12.403, 18.755], [-10.436, -7.526, 18.794], [-10.365, -17.147, 18.864], [-11.823, -14.726, 19.036], [-8.914, -10.08, 18.936], [-5.923, -5.274, 18.898], [-13.364, -14.026, 21.193], [-10.354, -9.25, 21.193], [-10.354, -18.801, 21.193], [-8.85, -11.638, 21.194], [-11.859, -6.862, 21.194], [-11.859, -16.414, 21.194], [-10.354, -14.026, 21.194], [-7.345, -9.25, 21.194], [-13.364, -18.801, 21.194], [-11.859, -11.638, 21.194], [-8.85, -6.862, 21.194], [-8.85, -16.414, 21.194], [-7.345, -10.842, 23.508], [-10.354, -6.066, 23.508], [-10.354, -15.618, 23.508], [-11.859, -13.23, 23.508], [-8.85, -8.454, 23.508], [-8.85, -18.005, 23.508], [-10.354, -10.842, 23.508], [-7.345, -6.066, 23.508], [-13.364, -15.618, 23.508], [-8.85, -13.23, 23.508], [-11.859, -8.454, 23.508], [-11.859, -18.005, 23.508]]}, "structure_relaxed_by_DFT": {"cell_angstrom": [[-6.019, 0.0, 0.0], [-3.01, -14.327, 0.0], [0.0, 0.0, 29.008]], "elements": ["Mo", "Mo", "Mo", "Mo", "B", "B", "B", "B", "B", "B", "B", "B", "B", "B", "B", "B", "B", "B", "B", "B", "Mo", "Mo", "Mo", "Mo", "Mo", "Mo", "Mo", "Mo", "B", "B", "B", "B", "B", "B", "B", "B", "B", "B", "B", "B", "B", "B", "B", "B", "Mo", "Mo", "Mo", "Mo", "Mo", "Mo", "Mo", "Mo", "B", "B", "B", "B", "B", "B", "B", "B", "B", "B", "B", "B", "B", "B", "B", "B", "Mo", "Mo", "Mo", "Mo", "Mo", "Mo", "Mo", "Mo", "B", "B", "B", "B", "B", "B", "B", "B", "B", "B", "B", "B", "B", "B", "B", "B", "Mo", "Mo", "Mo", "Mo", "Pt", "Pt", "Pt", "Pt", "Pt", "Pt", "Pt", "Pt", "Pt", "Sn", "Sn", "Sn", "Pt", "Pt", "Pt", "Pt", "Pt", "Pt", "Pt", "Pt", "Pt", "Sn", "Sn", "Sn", "Pt", "Pt", "Pt", "Pt", "Pt", "Pt", "Pt", "Pt", "Pt", "Sn", "Sn", "Sn", "Pt", "Pt", "Pt", "Pt", "Pt", "Pt", "Pt", "Pt", "Pt", "Sn", "Sn", "Sn"], "positions_angstrom": [[-4.514, -0.829, 5.5], [-1.504, -0.829, 5.5], [-4.514, -7.993, 5.5], [-7.524, -7.993, 5.5], [-6.019, -6.338, 5.688], [-3.009, -6.338, 5.688], [-6.019, -13.501, 5.688], [-3.009, -13.501, 5.688], [-4.514, -2.953, 6.178], [-1.504, -2.953, 6.178], [-4.514, -10.116, 6.178], [-7.523, -10.116, 6.178], [-6.018, -2.216, 6.463], [-3.009, -2.216, 6.463], [-6.018, -9.379, 6.463], [-3.009, -9.379, 6.463], [-4.514, -5.964, 6.361], [-1.505, -5.964, 6.361], [-4.514, -13.128, 6.361], [-7.524, -13.128, 6.361], [-6.019, -4.379, 7.095], [-3.009, -4.379, 7.095], [-6.019, -11.542, 7.095], [-3.009, -11.542, 7.095], [-6.019, -0.249, 7.822], [-3.009, -0.249, 7.822], [-6.019, -7.413, 7.822], [-3.009, -7.413, 7.822], [-4.514, -5.731, 8.251], [-1.505, -5.731, 8.251], [-4.514, -12.895, 8.251], [-7.524, -12.895, 8.251], [-6.019, -2.383, 8.394], [-3.009, -2.383, 8.394], [-6.019, -9.546, 8.394], [-3.009, -9.546, 8.394], [-4.514, -1.586, 9.05], [-1.505, -1.586, 9.05], [-4.514, -8.75, 9.05], [-7.524, -8.75, 9.05], [-6.019, -5.473, 9.107], [-3.009, -5.473, 9.107], [-6.019, -12.636, 9.107], [-3.009, -12.636, 9.107], [-4.514, -3.739, 9.582], [-1.505, -3.739, 9.582], [-4.514, -10.902, 9.582], [-7.524, -10.902, 9.582], [-4.515, -6.772, 10.41], [-1.501, -6.772, 10.413], [-4.512, -13.941, 10.38], [-7.524, -13.937, 10.381], [-6.019, -5.067, 10.836], [-3.009, -5.071, 10.837], [-6.018, -12.217, 10.807], [-3.009, -12.216, 10.81], [-4.516, -1.771, 10.872], [-1.502, -1.774, 10.867], [-4.513, -8.938, 10.884], [-7.52, -8.939, 10.883], [-6.024, -0.972, 11.538], [-3.003, -0.964, 11.54], [-6.017, -8.14, 11.564], [-3.008, -8.139, 11.555], [-4.518, -4.8, 11.685], [-1.501, -4.803, 11.687], [-4.512, -11.948, 11.661], [-7.522, -11.946, 11.664], [-6.027, -3.09, 12.103], [-3.004, -3.086, 12.086], [-6.015, -10.261, 12.128], [-3.005, -10.256, 12.122], [-6.021, -6.138, 12.964], [-3.008, -6.13, 12.949], [-6.02, -13.296, 12.834], [-3.006, -13.293, 12.844], [-4.52, -4.409, 13.423], [-1.5, -4.414, 13.433], [-4.516, -11.643, 13.415], [-7.513, -11.648, 13.419], [-6.043, -1.142, 13.382], [-2.988, -1.132, 13.387], [-6.018, -8.369, 13.403], [-3.004, -8.353, 13.386], [-4.511, -0.374, 13.824], [-1.51, -0.317, 14.023], [-4.509, -7.582, 13.943], [-7.523, -7.578, 13.953], [-6.019, -4.198, 14.285], [-3.011, -4.084, 14.131], [-6.011, -11.437, 14.284], [-3.007, -11.457, 14.266], [-4.538, -2.441, 14.553], [-1.49, -2.454, 14.581], [-4.456, -9.718, 14.571], [-7.576, -9.728, 14.554], [-5.971, -11.473, 16.396], [-10.538, -6.679, 15.821], [-9.008, -15.958, 16.684], [-10.547, -13.856, 15.998], [-8.917, -8.68, 16.697], [-8.947, -18.59, 16.392], [-9.078, -11.495, 16.368], [-7.47, -6.554, 15.769], [-12.036, -16.053, 16.73], [-7.546, -13.749, 16.108], [-12.049, -8.703, 16.764], [-12.113, -18.725, 16.52], [-10.339, -12.518, 18.672], [-7.405, -7.677, 18.842], [-13.456, -17.323, 18.781], [-8.855, -14.81, 18.988], [-11.864, -10.168, 18.952], [-8.828, -5.306, 18.915], [-7.436, -12.47, 18.667], [-10.47, -7.576, 18.749], [-10.419, -17.195, 18.842], [-11.862, -14.732, 18.977], [-8.931, -10.113, 18.9], [-5.944, -5.318, 18.872], [-13.396, -14.048, 21.146], [-10.386, -9.272, 21.146], [-10.386, -18.823, 21.146], [-8.881, -11.66, 21.146], [-11.891, -6.884, 21.146], [-11.891, -16.435, 21.146], [-10.386, -14.048, 21.146], [-7.377, -9.272, 21.146], [-13.396, -18.823, 21.146], [-11.891, -11.66, 21.146], [-8.882, -6.884, 21.146], [-8.882, -16.435, 21.146], [-7.377, -10.864, 23.461], [-10.386, -6.088, 23.461], [-10.386, -15.64, 23.461], [-11.891, -13.252, 23.461], [-8.881, -8.476, 23.461], [-8.881, -18.027, 23.461], [-10.386, -10.864, 23.461], [-7.376, -6.088, 23.461], [-13.396, -15.64, 23.461], [-8.881, -13.252, 23.461], [-11.891, -8.476, 23.461], [-11.891, -18.027, 23.461]]}, "work_of_adhesion_is_capped": "The calculated work to part is larger than the metal's own work of cohesion, so the work of adhesion is the latter. The work to part is the interface's, and a margin of under about 0.1 J/m² doesn't settle which would break first.", "notes_on_the_results": {"warnings": ["The first layer's atoms have moved sideways against one another by 0.8 Å in rms, so that layer has turned or rearranged under the rest of the film, and the results are for that structure. In PET-MAD this placing takes 2.73 J/m² to part, against a median of 2.73 for all 16."]}, "run_times": ["search of a film's placings with PET-MAD (144 atoms): 165 s on 16 vCPUs (AMD EPYC).", "r²SCAN+rVV10 relaxation of a slab, 6 runs (48 to 144 atoms): 76 to 1,015 s each on 16 vCPUs (AMD EPYC, Intel Xeon)."]}